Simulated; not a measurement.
{"formula": "Cs2Bi2ZnS5", "space_group": "Pnma", "property": "electric field gradients and quadrupole couplings", "method": {"name": "r²SCAN+rVV10", "program": "dft", "known_error": "In our tests on 74 crystals, 83 quadrupole couplings of various elements lay typically 10% from the measured ones, and within 25% four times in five, though small ones can be far off."}, "notes": ["The gradients are for atoms at rest. Vzz is the tensor's principal value of largest size. A coupling is the size of eQVzz/h, for the isotope's tabulated quadrupole moment Q (Stone, IAEA, INDC(NDS)-0833, 2021, and for Bi arXiv:2503.19488). A site's number counts its element's sites in the structure's order. The gradients are calculated with harder PAW data than usual, which can change the gradients at elements other than Bi by about a tenth.", "Spin–orbit coupling is left out, which can move the gradients at and beside Bi. In our tests it moved some heavy elements' by next to nothing, and Bi's in Bi₂Se₃ by over half.", "The remaining notes are on the crystal's structure and ground state.", "Without spin–orbit coupling, the gap in r²SCAN+rVV10 of a compound of Pb, Bi or Po can be far wider than the real one, as it is in PbTe and Bi₂Te₃.", "With spin–orbit coupling a gap in r²SCAN+rVV10 is usually too narrow, so it needn't be nearer the real one than the gap without."], "caution": "Some of these results are doubtful; see the notes after them.", "values": {"sites": {"Cs1": {"Vzz_1e21_V_per_m2": -7.11, "asymmetry": 0.45, "isotope": "133Cs", "quadrupole_coupling_size_MHz": 0.589, "highest_NQR_line_MHz": 0.124}, "Cs2": {"Vzz_1e21_V_per_m2": -10.3, "asymmetry": 0.68, "isotope": "133Cs", "quadrupole_coupling_size_MHz": 0.858, "highest_NQR_line_MHz": 0.175}, "Bi1": {"Vzz_1e21_V_per_m2": -13.5, "asymmetry": 0.31, "Vzz_axis": "towards a neighbouring S", "isotope": "209Bi", "quadrupole_coupling_size_MHz": 138, "highest_NQR_line_MHz": 22.8}, "Bi2": {"Vzz_1e21_V_per_m2": 2.63, "asymmetry": 0.39, "Vzz_axis": "at 59° to its shortest bond (to S)", "isotope": "209Bi", "quadrupole_coupling_size_MHz": 26.8, "highest_NQR_line_MHz": 4.41}, "Zn": {"Vzz_1e21_V_per_m2": -2.21, "asymmetry": 0.79, "isotope": "67Zn", "quadrupole_coupling_size_MHz": 6.51, "highest_NQR_line_MHz": 1.78}, "S1": {"Vzz_1e21_V_per_m2": 1.05, "asymmetry": 0.43, "isotope": "33S", "quadrupole_coupling_size_MHz": 1.77, "highest_NQR_line_MHz": 0.91}, "S2": {"Vzz_1e21_V_per_m2": -1.58, "asymmetry": 0.87, "isotope": "33S", "quadrupole_coupling_size_MHz": 2.66, "highest_NQR_line_MHz": 1.49}, "S3": {"Vzz_1e21_V_per_m2": -5.08, "asymmetry": 0.52, "isotope": "33S", "quadrupole_coupling_size_MHz": 8.53, "highest_NQR_line_MHz": 4.46}, "S4": {"Vzz_1e21_V_per_m2": 5.68, "asymmetry": 0.14, "isotope": "33S", "quadrupole_coupling_size_MHz": 9.52, "highest_NQR_line_MHz": 4.78}, "S5": {"Vzz_1e21_V_per_m2": 2.87, "asymmetry": 0.14, "isotope": "33S", "quadrupole_coupling_size_MHz": 4.81, "highest_NQR_line_MHz": 2.41}}}, "structure": {"cell": {"a": 15.819, "b": 4.09, "c": 18.151}, "sites": [["Cs", "4c", 0.0059, 0.25, 0.122], ["Cs", "4c", 0.4601, 0.25, 0.8807], ["Bi", "4c", 0.2512, 0.25, 0.5171], ["Bi", "4c", 0.2921, 0.25, 0.1987], ["Zn", "4c", 0.2045, 0.25, 0.8562], ["S", "4c", 0.107, 0.25, 0.7576], ["S", "4c", 0.1401, 0.25, 0.9719], ["S", "4c", 0.2155, 0.25, 0.3451], ["S", "4c", 0.3194, 0.25, 0.6496], ["S", "4c", 0.3672, 0.25, 0.0619]], "relaxed_in": "r²SCAN+rVV10", "starting_structure": "a calculated one from the Materials Project"}, "ground_state": {"method": "r²SCAN+rVV10", "program": "dft", "energy_above_hull_meV_per_atom": 0, "magnetic_order": "none"}, "notes_on_the_results": {"notes": ["By Löwdin's projections, Bi1's p orbital along the axis of Vzz holds 0.73 electrons, and the two across it 0.72 each on average; Bi2's p orbital along the axis of Vzz holds 0.70 electrons, and the two across it 0.72 each on average. These counts move charge from anions to cations, so they compare only between sites with like neighbours, and to about 0.03 electron. In our tests an imbalance of under 0.2 electron followed the gradient poorly.", "Where the asymmetry is near 1, Vzz's sign and axis say little.", "The remaining notes are on the crystal's structure and ground state.", "The ground state's band edges weren't searched for again with spin–orbit coupling, so its gap with that may be too wide."]}, "run_times": {"this_property": ["r²SCAN+rVV10 single point with electric field gradients (40 atoms, 32 k-points, 800 eV cutoff): 2.1 min on 16 vCPUs (AMD EPYC).", "r²SCAN+rVV10 single point (40 atoms, 32 k-points): 59 s on 16 vCPUs (AMD EPYC).", "Together these used 49 vCPU-minutes."]}}